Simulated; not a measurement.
{"formula": "V3As", "space_group": "Pm-3n", "property": "vacancy", "of": {"defect": "As vacancy", "ends_as": "V on As's site beside a vacancy of V", "charge": 0}, "method": {"name": "r²SCAN supercell, relaxed in a fixed cell", "program": "dft", "known_error": "In 25 pure metals the vacancy's energy was 0.3 eV from the measured one on average and up to 1.1 eV off; no alloy or metallic compound was checked, and of magnetic compounds only two oxides, whose O vacancies were 0.3 and 0.9 eV too high."}, "notes": ["It is in a supercell of 64 atoms that repeats every 9.4 Å.", "In the compound the chemical potential of As is at most its element's, and wherever it is lower, the vacancy costs less by as much."], "values": {"formation_energy_with_its_atom_put_in_its_element_eV": 4.8, "the_same_with_no_atom_moved_eV": 5.93, "element_as": "black As (space group Cmce, not its usual form)", "change_of_net_moment_muB": 0.0}, "structure": {"cell": {"a": 4.704}, "sites": [["V", "6c", 0.25, 0, 0.5], ["As", "2a", 0, 0, 0]], "relaxed_in": "r²SCAN", "starting_structure": "a calculated one from the Materials Project"}, "ground_state": {"method": "r²SCAN", "program": "dft", "energy_above_hull_meV_per_atom": 0, "magnetic_order": "none"}, "notes_on_the_results": {"notes": ["Relaxing moves the nearest atoms: 12 V by between 2.57 Å inwards and 0.02 Å outwards. One V atom moves into the empty site and leaves its own, so the defect is an antisite beside a vacancy of V. The distances that shorten by 0.4 Å or more, to under 3.6 Å, are 1 V–V from 4.70 to 2.62 Å, 4 V–V from 4.40 to 2.64 Å and 1 V–V from 5.26 to 2.69 Å.", "A learned potential (PET-OMat) gave DFT its first guess. It also pushed the atoms around this vacancy to look for other minima, and the lowest that it reached in that way led DFT to the form that counts. Such a search can miss a still lower one. Also relaxed: the same site from its first guess, 1.06 eV higher (its largest move is V's 0.03 Å). That comparison is only on the relaxation's coarser k-points."]}, "run_times": {"this_property": ["The learned potential PET-OMat, relaxations of a supercell with a vacancy (63 atoms, 1 defect position): 24 s on 16 vCPUs (AMD EPYC).", "r²SCAN relaxation in a fixed cell, 3 runs (3×3×3 k-mesh, 4 steps): from 23 s (63 atoms) to 75 s (64 atoms) on 16 vCPUs (AMD EPYC), summing to 2.9 min.", "r²SCAN single point, 6 runs (63 atoms): from 17 s (3×3×3 k-mesh) to 4.6 min (256 k-points) on 16 vCPUs (AMD EPYC), summing to 13 min.", "r²SCAN single point, 2 runs (8 atoms): 6 s (6×6×6 k-mesh) and 11 s (2,048 k-points) on 4 vCPUs (AMD EPYC).", "Together these used 4.5 vCPU-hours.", "Its runs, timed or not, include those on the perfect crystal, but not any shared ones behind its element's energy."]}}